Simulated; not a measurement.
{"formula": "NaAl2WO6", "space_group": "C2/c", "property": "band gap", "method": {"name": "HSE06, without phonons or spin–orbit coupling", "program": "dft", "known_error": "In our one test on a magnet of a 4d or 5d metal HSE06's gap was about 2 eV wider than the measured one, and in 44 magnetic insulators of 3d metals it missed by 0.7 eV on average."}, "notes": ["Whether the gap is direct is judged in the zone of the magnetic cell, which is twice as large as the crystal's primitive cell and folds its bands.", "Excitations within a partly filled d shell can absorb light far below this gap.", "Spin–orbit coupling, which is left out, may change this gap.", "An atomic sphere holds only a third to three quarters of a 4d or 5d ion's spin.", "The remaining notes are on the crystal's structure and ground state.", "The gap in r²SCAN+U may be too narrow, but a U on Mo or W can also open a gap in a crystal that is really a metal.", "The magnetic orders were compared without spin–orbit coupling, which is strong on W, and can change which is lowest.", "r²SCAN+U can choose the wrong magnetic order, or give one to a crystal that really has none.", "A U can give moments to a compound with one d electron that really has none, as it does the metal SrVO₃, and VO₂, whose ions really pair."], "caution": "Some of these results are doubtful; see the notes after them.", "structure": {"cell": {"a": 9.483, "b": 9.482, "c": 5.174, "beta": 99.42}, "sites": [["Na", "4e", 0, 0.0833, 0.25], ["Al", "8f", 0.1907, 0.4145, 0.3079], ["W", "4e", 0, 0.7321, 0.25], ["O", "8f", 0.0999, 0.2904, 0.0885], ["O", "8f", 0.1261, 0.1191, 0.659], ["O", "8f", 0.1456, 0.4255, 0.629]], "relaxed_in": "r²SCAN+U (U = 3 eV on W)", "starting_structure": "a calculated one from the Alexandria database"}, "values": {"band_gap_eV": 2.53, "gap_type": "indirect, but nearly direct", "least_direct_gap_eV": 2.54, "band_gap_with_spin_orbit_eV": null, "sizes_of_the_largest_moments_within_atomic_spheres_μB": {"W": 0.41}}, "ground_state": {"method": "r²SCAN+U", "program": "dft", "energy_above_hull_meV_per_atom": 75, "band_gap_eV": 2.55, "band_gap_with_spin_orbit_eV": 2.49, "magnetic_order": "antiferromagnetic"}, "notes_on_the_results": {"notes": ["HSE06 can hold up moments and open a false gap in a compound of a 4d or 5d metal that is really a metal, as many ruthenates and molybdates are.", "HSE06 with spin–orbit coupling isn't set up here for magnets. The change that the coupling makes in r²SCAN+U would leave a gap of 2.48 eV, but what it does to this partly filled shell there needn't hold in HSE06.", "The remaining notes are on the crystal's structure and ground state.", "The lowest calculated mixture of competing phases rests on the fitted energy of W, with which that metal's compounds are usually off by 0.1 eV for each of its atoms, and seldom by over 0.3. Alloys and other metal-rich compounds of W are left out in r²SCAN+U, and one of them might lower the mixture."]}, "run_times": {"this_property": ["HSE06 single point with band energies, 2 runs (40 atoms, 16 k-points, bands at 6 k-points, spin-polarised): 1.7 to 1.9 min each on 16 vCPUs (Intel Xeon).", "PBEsol+U single point, 2 runs (40 atoms, 6 k-points, spin-polarised): 11 to 13 s each on 4 vCPUs (Intel Xeon).", "PBEsol+U search for the lowest filling of the orbitals (40 atoms, 6 k-points, spin-polarised, light settings): 2.5 min on 4 vCPUs (Intel Xeon).", "Together these used 70 vCPU-minutes."]}}